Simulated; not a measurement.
{"reaction": "[MoO₂(OH)(H₂O)₃]⁺ + H⁺ + e⁻ ⇌ [MoO(OH)₂(H₂O)₃]⁺", "what": "Reduction of Mo(VI) with only water's ligands, at a net charge of +1, to Mo(V), with a proton for each electron", "about": "An equilibrium in water at 25 °C and infinite dilution, of the sort that decides what wet etches, cleans and polishes dissolve and keep in solution. A complex here has one central atom, and is given in its lowest form found, with whatever number of bound waters that has. Ions and ligands are crossed to fill series, so many of these species would really precipitate, polymerise or react further, or form too slowly to be seen, and none of that is considered.", "series": ["Reduction of M(VI) with only water's ligands, at a net charge of +1, to M(V), with a proton for each electron", "Reduction of Mo(VI) with only water's ligands, at a net charge of q, to Mo(V), with a proton for each electron"], "method": {"solvent": "There are two models of the water, both inside a continuum. The fuller one gives each solute 12 explicit outer waters, beyond any that are bound to its centre. The other has no outer waters. The continuum has no hydrogen bonds, and hydrates small or highly charged ions too weakly, so without outer waters a reaction that neutralises charge is often too favourable by many powers of ten.", "structures": "The learned potential OrbMol-v2, with a cheap continuum and corrections from DFT, searched the number of bound waters, the donors, the protons' places, the shape and the conformation. The lowest forms were then relaxed in B3LYP-D4 by PySCF, in C-PCM water with SMD's radii, with def2-SVP on H to F, def2-TZVP on heavier atoms (less the main groups' f functions), and diffuse functions on N, chalcogens and halogens. They were ranked by their free energy in ωB97M-V, the main method, less 8 kJ/mol for each bound water, which is our estimate of its gain from outer waters. The lowest was given outer waters, as were any close second and any likely form with one or two more bound waters, which may last only among outer ones. The lowest of those was then taken, by that method and the potential's vibrations, or by DFT's own where those were in doubt. It's used in every method. The model with no outer waters uses the form from which that cluster was begun, which needn't be its own lowest. Except under its clusters, a species is described below as it is with no outer waters.", "outer_waters": "The learned potential searched about 250 arrangements of the outer waters on that form, and B3LYP-D4 relaxed the whole of the likeliest cluster in which the solute keeps its protons and ligands. Its vibrations are from one-sided differences of DFT's forces, less the potential's estimate of their anharmonic error. A solute X has the chemical potential of X(H₂O)₁₂, less that of (H₂O)₁₂ at a twelfth of the liquid's concentration. One minimum so stands for the liquid's many arrangements. Bound waters may come off as it relaxes, which leaves more than 12 outer ones, and those further ones are subtracted at water's own chemical potential. The solute's conformation isn't searched again among the waters, so it may keep an inner hydrogen bond that they would really open. A free ligand, or an ion with only water's ligands, usually has the mean of two or three independent searches. Any CCSD(T) value with outer waters is ωB97M-V's, plus what CCSD(T) changes in the reaction without them, in which each proton is for this counted as H₃O⁺ less H₂O. There is none if a species has another form among the waters.", "free_energies": "All methods share the terms for nuclear motion: a rigid rotor with B3LYP-D4's unscaled harmonic vibrations, from differences of its forces, with Grimme's free-rotor entropy for modes under about 100 cm⁻¹. Small imaginary wavenumbers, which waters' nearly free turns often give, count as real. The terms include the spin's multiplicity and the symmetry number, which for a complex and its clusters is that of its donors on the nearest ideal polyhedron, halved if it's chiral and its ligand isn't. A linear complex has the whole molecule's, if that is larger. Other forms, conformers and orbital degeneracy aren't counted. Solutes are at 1 mol/L, and water is the pure liquid.", "stand_ins": "So it searched again, with a closed-shell element standing in for the centre, for the outer waters of [MoO₂(OH)(H₂O)₃]⁺, and for the outer waters of [MoO(OH)₂(H₂O)₃]⁺. DFT relaxed both results with the real element, and the second was taken if it was clearly lower or a new form.", "energies": "Final energies are single points by PySCF, in the def2-TZVPD basis with density fitting, in SMD's continuum of water at 25 °C, with SMD18's radii for Br and I and at least 2 Å for each metal. Elements past Kr have def2's scalar-relativistic core potentials, and there is no other relativity, no spin–orbit coupling and no counterpoise correction. The second continuum is C-PCM, with 1.2 times the van der Waals radii (1.32 Å for H, and at least 2.4 Å for metals) and no surface tensions. The values in a vacuum are on the same structures. There most ions with two or more negative charges don't bind their last electrons, which only the basis holds in. Open shells are unrestricted. Several fillings of the centre's open shell were tried where its levels lie close.", "water": "With outer waters, a water molecule's chemical potential is the step from (H₂O)₁₂ to (H₂O)₁₃, by the means of about 16 searches of each. Without them, it's that of one molecule in the continuum, at 55.34 mol/L.", "electrons": "The electron is at the standard hydrogen electrode, with H₂ gas at 1 bar calculated in the same method.", "properties": "Charges, spins and Wiberg's bond orders are of ωB97M-V's orbitals in SMD, in intrinsic atomic orbitals that are built on the free atoms' Hartree–Fock orbitals. The frontier levels are that calculation's too, where the lowest empty one is often a diffuse state, and the dipole is about the centre of mass.", "tests": "Of 464 species that were searched again with twice the starts, 13 came out over 14 kJ/mol lower with outer waters, which is 2.5 powers of ten in a constant, and 13 as much higher. The largest fall was 25 kJ/mol. Of 925 searches of outer waters on ions that had several, 1 ended over 25 kJ/mol above their middle one, or the lower of two. Such a stray is left out, but wouldn't be noticed in a complex with a ligand, which nearly always has only one. In 189 reactions with no outer waters, ωB97M-V/def2-QZVPPD was 2.9 kJ/mol from the main method on average (4.2% of their free energies' mean size). In 189 reactions with no outer waters, ωB97M-V by Psi4 was 0.9 kJ/mol from the main method on average (1.3% of their free energies' mean size).", "runs": "The runs below include those on rival forms, whose warnings needn't apply to the forms that are used."}, "results": [{"model": "with 12 outer waters", "equation": "[MoO₂(OH)(H₂O)₃]⁺ + H⁺ + e⁻ ⇌ [MoO(OH)₂(H₂O)₃]⁺", "known_error": "Against 76 potentials that were measured, or follow from measured constants, ωB97M-V's values with 12 outer waters were 0.20 V off on average (34% of their mean size), with a mean error of +0.12. The other methods' average misses were: PBE0-D3(BJ) 0.19, r²SCAN-D4 0.31, CCSD(T) 0.08 (on 12). Between like-charged cases that differ only in the ion or the ligand, the 104 changes were off by 35% of their measured mean size, and 96% of the 83 of 0.2 V or more had the right sign. Within one oxidation state, the 46 changes were off by 14% of their measured mean size, and 100% of the 35 of 0.2 V or more had the right sign. The check of ωB97M-V, whose marks were 0.3 V, 50% and 85%, was passed. For the 6 with this case's charges, the mean error was +0.16, with a standard deviation of 0.28. For the 47 with only water's ligands, the mean error was +0.14, with a standard deviation of 0.27. Too few have this ion to give an error for those.", "scatter": "Independent searches of one solute's outer waters scatter by about 6 kJ/mol, which here is a standard deviation of about 0.05 in the value.", "standard potential against the hydrogen electrode, in V": {"ωB97M-V": 0.33, "PBE0-D3(BJ)": 0.2, "r²SCAN-D4": -0.16}, "agreement": "The 3 methods differ in sign, and span 0.49, or 148% of ωB97M-V's value. They share the structures and the model of the water, whose errors aren't in that spread."}, {"model": "with no outer waters", "equation": "[MoO₂(OH)(H₂O)₃]⁺ + H⁺ + e⁻ ⇌ [MoO(OH)₂(H₂O)₃]⁺", "known_error": "Against 76 potentials that were measured, or follow from measured constants, ωB97M-V's values with no outer waters were 0.47 V off on average (83% of their mean size), with a mean error of +0.43. The other methods' average misses were: PBE0-D3(BJ) 0.36, r²SCAN-D4 0.27, LC-ωPBE-D3(BJ) 0.44, CCSD(T) 0.29 (on 12). Between like-charged cases that differ only in the ion or the ligand, the 104 changes were off by 29% of their measured mean size, and 99% of the 83 of 0.2 V or more had the right sign. Within one oxidation state, the 46 changes were off by 18% of their measured mean size, and 100% of the 35 of 0.2 V or more had the right sign. The check of ωB97M-V, whose marks were 0.3 V, 50% and 85%, was missed. For the 6 with this case's charges, the mean error was +0.26, with a standard deviation of 0.21. For the 47 with only water's ligands, the mean error was +0.43, with a standard deviation of 0.37. Too few have this ion to give an error for those.", "standard potential against the hydrogen electrode, in V": {"ωB97M-V": 0.38, "PBE0-D3(BJ)": 0.27, "r²SCAN-D4": -0.08, "LC-ωPBE-D3(BJ)": 0.47}, "agreement": "The 4 methods differ in sign, and span 0.55, or 145% of ωB97M-V's value. They share the structures and the model of the water, whose errors aren't in that spread.", "in_another_continuum": {"ωB97M-V in C-PCM": 0.41}}], "change_per_unit_of_pH_V": -0.059, "free_energy's_parts_kJ_per_mol, with H₂ as the reductant": {"ωB97M-V energy in a vacuum": -79.6, "ωB97M-V SMD solvation": 18.5, "B3LYP-D4 nuclear motion, with spin and symmetry": 24.1, "total with no outer waters": -37.0, "ωB97M-V change to the model with outer waters": 5.0, "total with 12 outer waters": -31.9}, "species": [{"species": "[MoO₂(OH)(H₂O)₃]⁺", "spin": "singlet", "coordination_number": 6, "shape": "distorted octahedral", "opposite_each_other": ["H₂O and O", "H₂O and O", "H₂O and OH"], "bonds_to_the_centre": [{"donor": "O", "B3LYP-D4_lengths_Å": [1.693, 1.693], "ωB97M-V_bond_orders": [1.8, 1.81]}, {"donor": "OH", "B3LYP-D4_lengths_Å": [1.879], "ωB97M-V_bond_orders": [0.87]}, {"donor": "H₂O", "B3LYP-D4_lengths_Å": [2.191, 2.282, 2.3], "ωB97M-V_bond_orders": [0.3, 0.22, 0.21]}], "ωB97M-V_charges_e": {"Mo": 1.9, "H₂O, on average": 0.18, "O, on average": -0.55, "OH": -0.33}, "most_positive_proton": {"on": "O", "ωB97M-V_charge_e": 0.454, "B3LYP-D4_bond_length_Å": 0.974}, "ωB97M-V_levels_eV": {"highest filled": -11.496, "lowest empty": -0.545}, "ωB97M-V_dipole_D": 16.25, "ωB97M-V_SMD_solvation_energy_kJ_per_mol": -426.1, "B3LYP-D4_zero_point_energy_kJ_per_mol": 247.7, "symmetry_number": 1, "searched": {"relaxations by the learned potential": 264, "constitutions ranked by DFT": 13, "forms that DFT began to relax": 7}, "other_forms": [{"form": "[MoO₂(OH)(H₂O)₂]⁺", "spin": "singlet", "shape": "trigonal bipyramidal", "donors": {"H₂O": 2, "O": 2, "OH": 1}, "free_energy_above_it_with_no_outer_waters_kJ_per_mol": {"ωB97M-V": 20.5, "PBE0-D3(BJ)": 16.9, "r²SCAN-D4": 23.8, "LC-ωPBE-D3(BJ)": 17.7}}], "B3LYP-D4_harmonic_wavenumbers_cm⁻¹": "60i 114 141 144 178 185 195 210 238 257 280 286 303 333 352 367 390 435 498 631 643 653 740 749 942 1001 1581 1587 1594 3713 3732 3735 3738 3788 3807 3816", "B3LYP-D4_atoms_Å": "Mo 0.000 0.000 0.000; O -0.610 1.607 -1.528; O -0.579 1.792 1.288; O 0.528 -0.695 1.450; O 0.626 -0.978 -1.232; O -1.829 -0.419 -0.087; O 1.810 1.225 -0.157; H -0.075 2.415 -1.602; H -1.535 1.902 -1.472; H -0.713 2.668 0.890; H -0.082 1.932 2.112; H -2.381 -0.261 0.701; H 1.842 2.066 0.333; H 2.144 1.407 -1.053", "its_clusters_with_outer_waters": [{"hydrogen_bonds_given_to_the_outer_waters": 7, "hydrogen_bonds_taken_from_them": 3, "ωB97M-V_charge_on_them_e": 0.48, "B3LYP-D4_bonds_to_the_centre_Å": {"O": [1.698, 1.71], "OH": [1.876], "H₂O": [2.108, 2.275, 2.318]}, "ωB97M-V_chemical_potential_less_that_with_no_outer_waters_kJ_per_mol": -24.2}, {"hydrogen_bonds_given_to_the_outer_waters": 7, "hydrogen_bonds_taken_from_them": 2, "ωB97M-V_charge_on_them_e": 0.56, "B3LYP-D4_bonds_to_the_centre_Å": {"O": [1.711, 1.714], "OH": [1.861], "H₂O": [2.123, 2.235, 2.24]}, "ωB97M-V_chemical_potential_less_that_with_no_outer_waters_kJ_per_mol": -38.7}, {"hydrogen_bonds_given_to_the_outer_waters": 7, "hydrogen_bonds_taken_from_them": 2, "ωB97M-V_charge_on_them_e": 0.56, "B3LYP-D4_bonds_to_the_centre_Å": {"O": [1.711, 1.713], "OH": [1.858], "H₂O": [2.168, 2.19, 2.246]}, "ωB97M-V_chemical_potential_less_that_with_no_outer_waters_kJ_per_mol": -41.0}], "the_first_cluster's_B3LYP-D4_atoms_Å": "Mo 0.000 0.000 0.000; O -0.964 0.055 -2.060; O -1.214 1.974 0.011; O 0.634 0.485 1.513; O 0.896 -1.376 -0.433; O -1.633 -0.814 0.435; O 1.315 1.303 -1.008; H -0.594 0.696 -2.696; H -1.966 0.163 -2.087; H -1.251 2.457 -0.855; H -0.890 2.640 0.685; H -2.449 -0.284 0.631; H 1.493 2.219 -0.579; H 1.191 1.453 -1.994; O 1.272 -0.401 -5.130; H 0.748 -1.096 -4.658; H 0.885 -0.350 -6.017; O -0.162 -2.177 -3.586; H -0.530 -1.497 -2.981; H -0.934 -2.563 -4.027; O -1.208 3.359 -2.341; H -0.701 2.805 -2.972; H -2.056 3.547 -2.773; O -0.297 3.711 1.799; H -0.180 3.227 2.651; H -0.807 4.535 1.985; O -1.705 6.022 2.280; H -1.308 6.791 1.841; H -2.613 5.990 1.940; O 0.207 1.961 3.851; H 0.366 1.317 3.129; H -0.576 1.628 4.315; O -3.588 0.255 -2.112; H -3.832 0.543 -1.204; H -3.906 0.957 -2.699; O 2.236 3.976 -4.046; H 2.070 4.402 -4.901; H 1.782 4.546 -3.380; O 1.791 3.600 0.038; H 1.524 4.245 -0.658; H 1.106 3.707 0.742; O -3.671 0.950 0.557; H -2.927 1.593 0.492; H -4.243 1.241 1.283; O 0.772 1.748 -3.554; H 0.980 1.016 -4.192; H 1.317 2.533 -3.823; O 0.826 5.175 -2.014; H -0.026 4.690 -2.124; H 0.600 6.112 -1.917"}, {"species": "[MoO(OH)₂(H₂O)₃]⁺", "spin": "doublet", "spins_tried": ["doublet"], "ωB97M-V_⟨S²⟩": 0.756, "coordination_number": 6, "shape": "distorted octahedral", "opposite_each_other": ["H₂O and O", "H₂O and OH", "H₂O and OH"], "bonds_to_the_centre": [{"donor": "O", "B3LYP-D4_lengths_Å": [1.681], "ωB97M-V_bond_orders": [1.91]}, {"donor": "OH", "B3LYP-D4_lengths_Å": [1.911, 1.912], "ωB97M-V_bond_orders": [0.82, 0.82]}, {"donor": "H₂O", "B3LYP-D4_lengths_Å": [2.181, 2.231, 2.312], "ωB97M-V_bond_orders": [0.3, 0.27, 0.21]}], "ωB97M-V_charges_e": {"Mo": 1.82, "H₂O, on average": 0.18, "OH, on average": -0.41, "O": -0.54}, "ωB97M-V_spin_on_the_centre": 0.99, "most_positive_proton": {"on": "O", "ωB97M-V_charge_e": 0.45, "B3LYP-D4_bond_length_Å": 0.974}, "ωB97M-V_levels_eV": {"highest filled": -9.475, "lowest empty": -0.379}, "ωB97M-V_dipole_D": 12.99, "ωB97M-V_SMD_solvation_energy_kJ_per_mol": -407.6, "B3LYP-D4_zero_point_energy_kJ_per_mol": 273.8, "symmetry_number": 1, "searched": {"relaxations by the learned potential": 264, "constitutions ranked by DFT": 14, "forms that DFT began to relax": 7}, "other_forms": [{"form": "[MoO(OH)₂(H₂O)₂]⁺", "spin": "doublet", "shape": "square pyramidal", "donors": {"H₂O": 2, "OH": 2, "O": 1}, "free_energy_above_it_with_no_outer_waters_kJ_per_mol": {"ωB97M-V": 10.9, "PBE0-D3(BJ)": 6.5, "r²SCAN-D4": 13.0, "LC-ωPBE-D3(BJ)": 7.2}}], "B3LYP-D4_harmonic_wavenumbers_cm⁻¹": "77 106 132 140 147 157 175 202 204 258 262 274 289 293 332 342 350 374 441 456 596 608 640 678 680 737 986 998 1571 1587 1592 3715 3734 3740 3745 3746 3789 3809 3818", "B3LYP-D4_atoms_Å": "Mo 0.000 0.000 0.000; O 0.783 -1.967 0.930; O -1.728 -0.364 0.731; O -0.270 -1.124 -1.523; O 0.497 0.562 2.048; O -0.077 1.577 -0.577; O 2.162 0.011 -0.553; H 1.053 -2.662 0.306; H 1.468 -1.936 1.618; H -2.401 -0.790 0.174; H -1.159 -1.473 -1.705; H -0.054 0.198 2.763; H 1.423 0.486 2.341; H 2.714 -0.733 -0.258; H 2.655 0.822 -0.343", "its_clusters_with_outer_waters": [{"hydrogen_bonds_given_to_the_outer_waters": 7, "hydrogen_bonds_taken_from_them": 3, "ωB97M-V_charge_on_them_e": 0.39, "B3LYP-D4_bonds_to_the_centre_Å": {"O": [1.681], "OH": [1.918, 1.975], "H₂O": [2.094, 2.156, 2.377]}, "ωB97M-V_chemical_potential_less_that_with_no_outer_waters_kJ_per_mol": -31.2}, {"hydrogen_bonds_given_to_the_outer_waters": 8, "hydrogen_bonds_taken_from_them": 3, "ωB97M-V_charge_on_them_e": 0.46, "B3LYP-D4_bonds_to_the_centre_Å": {"O": [1.685], "OH": [1.941, 1.942], "H₂O": [2.113, 2.123, 2.384]}, "ωB97M-V_chemical_potential_less_that_with_no_outer_waters_kJ_per_mol": -34.9}, {"hydrogen_bonds_given_to_the_outer_waters": 7, "hydrogen_bonds_taken_from_them": 3, "ωB97M-V_charge_on_them_e": 0.42, "B3LYP-D4_bonds_to_the_centre_Å": {"O": [1.683], "OH": [1.939, 1.94], "H₂O": [2.131, 2.139, 2.387]}, "ωB97M-V_chemical_potential_less_that_with_no_outer_waters_kJ_per_mol": -22.7}], "the_first_cluster's_B3LYP-D4_atoms_Å": "Mo 0.000 0.000 0.000; O 0.664 -2.168 0.713; O -1.832 -0.504 0.265; O 0.023 -1.004 -1.701; O 0.016 0.190 2.085; O -0.063 1.610 -0.482; O 2.152 0.116 0.043; H 1.051 -2.659 -0.033; H 1.346 -2.235 1.433; H -2.217 -1.139 -0.375; H -0.764 -1.577 -1.828; H -0.624 -0.412 2.581; H 0.895 0.190 2.586; H 2.748 -0.682 0.009; H 2.588 0.839 -0.510; O 2.854 1.119 -3.912; H 1.878 0.969 -3.949; H 3.243 0.215 -3.908; O 2.244 0.084 3.442; H 2.898 0.744 3.161; H 2.588 -0.783 3.115; O 0.132 0.671 -3.868; H -0.172 0.157 -4.631; H 0.059 0.053 -3.098; O 5.766 -0.921 -1.703; H 5.225 -1.111 -2.507; H 6.576 -1.441 -1.812; O -1.668 -1.450 3.301; H -1.766 -2.221 2.697; H -1.306 -1.818 4.123; O -1.685 -3.473 1.308; H -0.786 -3.115 1.115; H -1.542 -4.385 1.604; O -2.229 -2.740 -1.370; H -3.049 -3.035 -1.791; H -2.176 -3.209 -0.508; O 2.060 -2.702 -2.136; H 1.299 -2.065 -2.055; H 1.683 -3.534 -2.459; O 3.270 1.982 -1.402; H 4.228 2.000 -1.257; H 3.151 1.692 -2.350; O 2.805 -2.340 2.350; H 3.039 -3.149 2.830; H 3.372 -2.312 1.540; O 3.808 -1.990 -0.122; H 4.605 -1.640 -0.593; H 3.272 -2.437 -0.815; O 3.936 -1.433 -3.692; H 4.146 -1.933 -4.496; H 3.254 -1.964 -3.210"}], "run_times": ["a search by a learned potential (OrbMol-v2, with a cheap continuum), with single points by B3LYP-D4 in C-PCM water in PySCF, 3 runs (3 to 17 atoms): 18 to 151 s each on 8 vCPUs (AMD EPYC).", "relaxation of the likeliest forms by B3LYP-D4 in C-PCM water, in PySCF, 4 runs (14 to 15 atoms): 108 to 374 s each on 8 vCPUs (AMD EPYC, Intel Xeon).", "a search by a learned potential (OrbMol-v2, with a cheap continuum), with single points and forces by B3LYP-D4 in C-PCM water in PySCF, 2 runs (15 to 17 atoms): 161 to 296 s each on 8 vCPUs (AMD EPYC).", "relaxation of the likeliest forms by B3LYP-D4 in C-PCM water, in PySCF, 2 runs (3 to 11 atoms): 17 to 62 s each on 4 vCPUs (AMD EPYC).", "vibrations by B3LYP-D4 in C-PCM water, in PySCF, 3 runs (2 to 11 atoms): 5 to 285 s each on 4 vCPUs (AMD EPYC).", "def2-TZVPD single points in PySCF, in four functionals in SMD water, and in ωB97M-V also in C-PCM and a vacuum, 12 runs (2 to 15 atoms): 5 to 583 s each on 4 vCPUs (AMD EPYC, Intel Xeon).", "vibrations by B3LYP-D4 in C-PCM water, in PySCF, 4 runs (12 to 15 atoms): 146 to 283 s each on 16 vCPUs (AMD EPYC).", "a search for forms with more bound waters by a learned potential (OrbMol-v2, with a cheap continuum), with single points by B3LYP-D4 in C-PCM water in PySCF (17 atoms): 53 s on 8 vCPUs (AMD EPYC).", "a search of outer waters by a learned potential (OrbMol-v2, with a cheap continuum), 8 runs (50 to 51 atoms): 554 to 1,286 s each on 32 vCPUs (AMD EPYC, Intel Xeon).", "relaxation with outer waters by B3LYP-D4 in C-PCM water, in PySCF, 14 runs (50 to 51 atoms): 809 to 1,878 s each on 16 vCPUs (AMD EPYC, Intel Xeon).", "a search of outer waters by a learned potential (OrbMol-v2, with a cheap continuum), with a closed-shell stand-in for the centre, 6 runs (50 to 51 atoms): 801 to 1,495 s each on 32 vCPUs (AMD EPYC, Intel Xeon).", "vibrations with outer waters by B3LYP-D4 in C-PCM water, in PySCF, 15 runs (50 to 51 atoms): 1,358 to 2,107 s each on 32 vCPUs (AMD EPYC, Intel Xeon).", "def2-TZVPD single points in PySCF, in three functionals in SMD water, 6 runs (50 to 51 atoms): 1,103 to 1,843 s each on 16 vCPUs (AMD EPYC).", "relaxation by B3LYP-D4 in C-PCM water, in PySCF (2 atoms): 17 s on 4 vCPUs (AMD EPYC)."]}